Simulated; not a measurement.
{"formula": "Ir4Ga8B", "space_group": "I4_1/acd", "property": "electric field gradients and quadrupole couplings", "method": {"name": "r²SCAN", "program": "dft", "known_error": "These runs use's own PAW data, which differ from the ground state's."}, "notes": ["The gradients are for atoms at rest. Vzz is the tensor's principal value of largest size. A coupling is the size of eQVzz/h, for the isotope's tabulated quadrupole moment Q (Stone, IAEA, INDC(NDS)-0833, 2021). A site's number counts its element's sites in the structure's order.", "Spin–orbit coupling is left out, which can move the gradients at and beside Ir. In our tests it moved some heavy elements' by next to nothing, and Bi's in Bi₂Se₃ by over half."], "caution": "Some of these results are doubtful; see the notes after them.", "values": {"sites": {"Ir1": {"Vzz_1e21_V_per_m2": 10.9, "asymmetry": 0.0, "Vzz_axis": "at right angles to c", "isotope": "191Ir", "quadrupole_coupling_size_MHz": 214, "highest_NQR_line_MHz": 107}, "Ir2": {"Vzz_1e21_V_per_m2": 11.5, "asymmetry": 0.18, "Vzz_axis": "along c", "isotope": "191Ir", "quadrupole_coupling_size_MHz": 227, "highest_NQR_line_MHz": 114}, "Ga1": {"Vzz_1e21_V_per_m2": 4.93, "asymmetry": 0.12, "isotope": "69Ga", "quadrupole_coupling_size_MHz": 20.4, "highest_NQR_line_MHz": 10.2}, "Ga2": {"Vzz_1e21_V_per_m2": 7.04, "asymmetry": 0.17, "isotope": "69Ga", "quadrupole_coupling_size_MHz": 29.1, "highest_NQR_line_MHz": 14.6}, "B": {"Vzz_1e21_V_per_m2": 2.57, "asymmetry": 0.09, "isotope": "11B", "quadrupole_coupling_size_MHz": 2.53, "highest_NQR_line_MHz": 1.26}}}, "structure": {"origin_choice": 2, "cell": {"a": 8.532, "c": 21.094}, "sites": [["Ir", "16d", 0, 0.25, 0.0228], ["Ir", "16f", 0.1763, 0.4263, 0.125], ["Ga", "32g", 0.0614, 0.035, 0.3117], ["Ga", "32g", 0.0638, 0.0346, 0.4406], ["B", "8b", 0, 0.25, 0.125]], "relaxed_in": "r²SCAN", "starting_structure": "a measured one from the Crystallography Open Database"}, "ground_state": {"method": "r²SCAN", "program": "dft", "energy_above_hull_meV_per_atom": 0, "magnetic_order": "none"}, "notes_on_the_results": {"notes": ["By Löwdin's projections in the DFT code, Ir1's d orbitals hold 8.04 electrons, and dxy + dx²−y² − (dxz + dyz)/2 − dz² is −0.16, with z along the axis of Vzz; Ir2's d orbitals hold 8.03 electrons, and dxy + dx²−y² − (dxz + dyz)/2 − dz² is −0.17, with z along the axis of Vzz. These counts move charge from anions to cations, so they compare only between sites with like neighbours, and to about 0.03 electron. A positive imbalance makes Vzz more positive, but uneven p orbitals, which aren't counted, often outweigh it.", "The gradient at Ir1 and Ir2 is less sure than the known error says.", "At Ga1, Ga2 and B, a coarser mesh of k-points may change the gradient by up to a quarter, or by 0.04 × 10²¹ V/m² where it is small.", "The remaining notes are on the crystal's structure and ground state.", "The ground state's Fermi level lies about 0.7 eV below a gap of about 0.5 eV, with 4 holes between them for every 52 atoms."]}, "run_times": {"this_property": ["r²SCAN single point with electric field gradients (52 atoms, 147 k-points): 2.0 min on 4 vCPUs (Intel Xeon).", "r²SCAN single point with electric field gradients on a coarser k-mesh as a check (52 atoms, 75 k-points): 97 s on 4 vCPUs (Intel Xeon).", "r²SCAN single point (52 atoms, 147 k-points): 93 s on 16 vCPUs (AMD EPYC).", "Together these used 39 vCPU-minutes."]}}